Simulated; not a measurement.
{"formula": "Bi3ScO6", "space_group": "R-3", "property": "lattice thermal conductivity", "of": {"temperature_K": 600}, "method": {"name": "the phonons' Boltzmann equation with three-phonon, four-phonon and isotope scattering, and wave-like tunnelling between branches, on forces from r²SCAN", "program": "The DFT code, phono3py 4.13 and FourPhonon 1.3, with our own scripts for the force constants", "known_error": "In our tests near 300 K, some in PBEsol, crystals that were too anharmonic for this method or had imaginary modes came out at 0.3 to 4 times the measured value."}, "notes": ["The crystal is taken as perfectly ordered, and any mixing of its elements on one kind of site, as in a solid solution, would usually lower the conductivity, and greatly if their masses differ widely.", "An element's sites are numbered in the order in which the structure lists them.", "Wavevectors q are in the reciprocal axes of the conventional cell.", "The vibrations are calculated without spin–orbit coupling, which can shift them with such heavy atoms.", "The remaining notes are on the crystal's structure and ground state.", "With spin–orbit coupling a gap in r²SCAN is usually too narrow, so it needn't be nearer the real one than the gap without."], "caution": "Some of these results are doubtful; see the notes after them.", "structure": {"cell": {"a": 10.219, "c": 10.647}, "sites": [["Bi", "18f", 0.0488, 0.2577, 0.2023], ["Sc", "3a", 0, 0, 0], ["Sc", "3b", 0, 0, 0.5], ["O", "18f", 0.0213, 0.1723, 0.8767], ["O", "18f", 0.0533, 0.1965, 0.3928]], "relaxed_in": "r²SCAN", "starting_structure": "a calculated one from the Alexandria database"}, "values": {"conductivity_W_per_m_K": null}, "ground_state": {"method": "r²SCAN", "program": "dft", "energy_above_hull_meV_per_atom": 59, "magnetic_order": "none"}, "notes_on_the_results": {"notes": ["The conductivity isn't settled, since at 600 K the calculated widths of its phonons are on average 31.0% of their frequencies, counting none as over 100%, and we trust this perturbation theory only up to 8%. Without four-phonon scattering, whose calculated rates are unsure once they are so high, the mean width would be 18.2%. The fitted force constants give no imaginary phonon.", "The solution itself came to 0.99 W/(m K), as a mean over directions. That and the figures below may be far off, and count as no values. In our tests, crystals that were too anharmonic mostly came out at 0.4 to 0.9 times their measured conductivities, but CuI at 4 times. The force constants were fitted to the forces in 70 randomly displaced supercells, with Born charges found by perturbation theory with r²SCAN.", "By direction, the solution came to 1.02 W/(m K) in the plane of a and b, and 0.91 along c.", "The heat capacity is 2.47 MJ/(m³ K). In displacements as large as classical thermal motion's, the cubic forces are 23% of the harmonic ones. The strongest bonds set that figure, which says little of a loosely held atom. Over all the modes, most of which carry little heat, the phonons' widths are on average 31.0% of their frequencies, and would be 18.2% without four-phonon scattering. Four-phonon collisions make 43% of the scattering of those that carry the heat.", "Half of the heat is carried by phonons below 53 cm⁻¹, and nine tenths below 436, in a spectrum that reaches 652. Half is carried by free paths of over 0.32 nm, in modes that hold 2.9% of the heat capacity. Half is carried by phonons that are faster than 1.8 km/s, and half by those that live longer than 0.30 ps. These medians follow whichever modes still carry the heat, so more scattering can raise them.", "By frequency, in steps of 100 cm⁻¹ from zero, the shares of the heat are 59, 15, 8, 6, 6 and 6%. By branch, counted from the lowest at each wavevector, the first 6 carry 14, 19, 16, 2, 1 and 1%, and the other 54 together 47%.", "These are the 8 modes with the largest shares of the heat on this mesh of 375 wavevectors, each with its number of equivalent wavevectors, its frequency, speed and lifetime, and their joint share: branch 3 at q = (0, 0, 1/5), ×2, 24 cm⁻¹, 3.6 km/s, 6.2 ps, 6.3%; branch 1 at q = (1/5, 0, 0), ×6, 15 cm⁻¹, 1.9 km/s, 4.5 ps, 4.6%; branch 3 at q = (1/5, 0, 1/5), ×6, 36 cm⁻¹, 3.4 km/s, 1.4 ps, 3.5%; branch 3 at q = (0, 1/5, 1/5), ×6, 37 cm⁻¹, 3.5 km/s, 1.3 ps, 3.4%; branch 2 at q = (0, 1/5, 2/5), ×6, 32 cm⁻¹, 2.1 km/s, 3.5 ps, 2.7%; branch 2 at q = (1/5, 0, 0), ×6, 17 cm⁻¹, 2.2 km/s, 1.9 ps, 2.5%; branch 2 at q = (1/5, 0, 1/5), ×6, 23 cm⁻¹, 2.3 km/s, 1.9 ps, 2.2%; branch 1 at q = (1/5, 1/5, 0), ×6, 26 cm⁻¹, 1.9 km/s, 2.0 ps, 1.5%. The modes nearest Γ also stand for the longer waves that the mesh misses, so their shares, and those of the lowest frequencies, depend on the mesh. The four-phonon rates are sampled at random, so the lifetime and share of a mode that is scattered mostly that way can be far off.", "It would be 19% higher without four-phonon scattering, the same with one isotope of each element, and 1% higher by relaxation times. Tunnelling between modes gives 86% of it, or 0.85 W/(m K), which is left out of the shares of the heat above. In grains of 100 nm, whose walls scatter every phonon, it is 0.98 W/(m K), or 99% as much. Of the heat in those grains, tunnelling aside, half is carried below 58 cm⁻¹ and nine tenths below 441, and the lowest three branches carry 47%. With the bulk crystal's tunnelling, the conductivity within such a grain is 1.02 W/(m K) along a, 1.02 along b and 0.91 along c. Tunnelling isn't calculated again for the mean values without four-phonon scattering, with one isotope of each element and in grains, but is held at 0.85 W/(m K).", "By the fitted force constants, the lowest optical mode at Γ is 51 cm⁻¹, with 86% of its kinetic energy on Bi; and the lowest mode of the waves that double the cell, at q = (0, 1/2, 1), is 29 cm⁻¹, moving the atoms mostly perpendicular to c, with 71% of its kinetic energy on Bi and 24% on O (14% on O2 and 10% on O1). Under 40 cm⁻¹ the fit can be off by tens of cm⁻¹, and can hide a weak instability.", "At 600 K its phonons are strongly damped. Heat then also shifts their frequencies, which is left out, and can change the value by a third or more.", "A separate calculation of its harmonic spectrum, by frozen waves, found no imaginary mode at its own wavevectors.", "The remaining notes are on the crystal's structure and ground state.", "Without spin–orbit coupling, a wide gap in r²SCAN of an oxide of Bi is typically within about 10% of the measured edge of absorption."]}, "run_times": {"this_property": ["Drawing of randomly displaced supercells: 2 s on 4 vCPUs (Intel Xeon).", "r²SCAN single point, 62 runs: from 11 s (100 atoms, 2 k-points) to 41 s (100 atoms, 2×2×2 k-mesh) on 16 vCPUs (AMD EPYC), summing to 21 min.", "r²SCAN single point, 12 runs (60 atoms, 4 k-points): 24 to 29 s each on 4 vCPUs (AMD EPYC), summing to 5.2 min.", "r²SCAN DFPT permittivity and Born charges with their ground state (20 atoms, 54 k-points, further k-points of its own for the field's response): 19 s on 16 vCPUs (AMD EPYC).", "phono3py and FourPhonon, phonon Boltzmann transport with three-phonon scattering and randomly sampled four-phonon processes, after a fit of force constants to given forces (20 atoms, 375 three-phonon q-points): 5.0 min on 16 vCPUs (AMD EPYC).", "Together these used 7.5 vCPU-hours."]}}